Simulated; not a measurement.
{"formula": "LaY2Ru", "space_group": "Pnma", "property": "plasma frequency and Fermi velocity", "method": {"name": "r²SCAN", "program": "The DFT code and BoltzTraP2 26.3.1", "known_error": "In our tests on 28 metals, its plasma frequencies missed the measured ones by 13% in the median and were mostly too high, most of all in the magnets Fe and FeSn, at 1.7 and 2.6 times the measured."}, "notes": ["BoltzTraP2 interpolated the bands from 1422 irreducible k-points. The sums over the Fermi surface are at 300 K, without spin–orbit coupling. The plasma frequency is Drude's, unscreened. All electrons are taken to have one mean free path λ, which isn't calculated. Correlations that make electrons heavier are left out.", "These are the figures of the magnetic order that is given, and can change much with that order."], "caution": "The crystal's structure or ground state is in some doubt; see the notes after the results.", "structure": {"cell": {"a": 7.242, "b": 9.536, "c": 6.574}, "sites": [["La", "4c", 0.0607, 0.25, 0.1288], ["Y", "8d", 0.1697, 0.067, 0.6719], ["Ru", "4c", 0.3727, 0.25, 0.9679]], "relaxed_in": "r²SCAN", "starting_structure": "a calculated one from the Alexandria database"}, "values": {"plasma_frequency_eV": 1.94, "rms_fermi_velocity_1e5_m_per_s": 2.12, "resistivity_times_mean_free_path_1e-16_ohm_m2": 30.1, "lowest_plasma_frequency_eV": 1.74, "highest_plasma_frequency_eV": 2.17, "resistivity_times_mean_free_path_along_best_axis_1e-16_ohm_m2": 25.9, "resistivity_times_mean_free_path_along_worst_axis_1e-16_ohm_m2": 36.0, "spin_polarisation_of_current_percent": 4}, "ground_state": {"method": "r²SCAN", "program": "dft", "energy_above_hull_meV_per_atom": 0, "magnetic_order": "ferromagnetic", "kind_of_order_is_decided_in_this_method": false}, "notes_on_the_results": {"notes": ["The plasma frequency is 2.17 eV along a, 1.89 along b and 1.74 along c, with a root mean square of 1.94.", "The resistivity times λ is 25.9 × 10⁻¹⁶ Ω m² along a, 30.0 along b and 36.0 along c, with a harmonic mean of 30.1.", "The mean plasma frequency is 1.40 eV for the majority spin and 1.35 eV for the minority spin, which add in squares. In these sums the two spins have 0.53 and 0.39 states per eV and atom, with root-mean-square velocities of 2.01 and 2.26 × 10⁵ m/s. With one relaxation time, the current's spin polarisation is 4%, in favour of the majority spin.", "The remaining notes are on the crystal's structure and ground state.", "DFT often gives a metal weak moments that the real one lacks, so this one's may not be real."]}, "run_times": {"this_property": ["r²SCAN single point with band energies, 12 runs (16 atoms, 200 k-points, spin-polarised): from 62 s (bands at 42 k-points) to 2.4 min (bands at 474 k-points) on 16 vCPUs, summing to 21 min.", "BoltzTraP2, band interpolation and Boltzmann transport, 5 runs (16 atoms): from 3 s (23 bands, 42 irreducible k-points) to 20 s (24 bands, 1,422 irreducible k-points) on 4 vCPUs (AMD EPYC), summing to 37 s.", "Together these used 5.7 vCPU-hours."]}}